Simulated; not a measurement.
{"formula": "NaPO3", "space_group": "P-1", "property": "point defect", "of": {"defect": "interstitial H"}, "method": {"name": "HSE06 supercell at one k-point, with the atoms held where r²SCAN left them after a search in PBEsol, and corrected for its size", "program": "VASP 6.6.1, with our DFT code for the band gap and the permittivities, and pydefect 0.10.1 for the correction"}, "notes": ["Charges from +1 to −1 were calculated, in a supercell of 90 atoms whose images lie 10.0 Å apart. There, at one mean-value k-point, away from Γ, VASP relaxed eleven defect structures with PBEsol, and then, with r²SCAN, the best at each charge that the defect held. A relaxation stops, often at its first step in the second functional, once it is predicted to gain under 4 meV more in the first or 8 meV in the second, and that gain is counted. One that runs out of steps may have up to 50 meV left. The size correction (after Kumagai and Oba) uses a static permittivity of 4.6 to 5.8 by axis.", "Only its likeliest places were calculated, so a lower one may have been missed. Only the nearest neighbours are listed, so longer bonds may be left out.", "The remaining notes are on the crystal's structure and ground state.", "The gap in r²SCAN is typically 20 to 30% too narrow, by our tests."], "caution": "Some of these results are doubtful; see the notes after them.", "values": {"host_band_gap_eV": 7.2, "stable_charges": [1, -1], "transition_levels": [{"charges": "+1/-1", "above_valence_band_eV": 4.35, "below_conduction_band_eV": 2.85}]}, "structure": {"cell": {"a": 7.017, "b": 7.066, "c": 7.832, "alpha": 93.61, "beta": 103.12, "gamma": 90.01}, "sites": [["Na", "2i", 0.0551, 0.2516, 0.2799], ["Na", "2i", 0.256, 0.4769, 0.0148], ["Na", "2i", 0.4215, 0.7434, 0.7017], ["P", "2i", 0.0405, 0.7369, 0.3187], ["P", "2i", 0.2806, 0.9461, 0.1162], ["P", "2i", 0.3792, 0.2644, 0.6784], ["O", "2i", 0.0431, 0.5623, 0.2016], ["O", "2i", 0.1271, 0.7334, 0.5099], ["O", "2i", 0.132, 0.9133, 0.2424], ["O", "2i", 0.1772, 0.1839, 0.7105], ["O", "2i", 0.2424, 0.8062, 0.962], ["O", "2i", 0.2755, 0.1541, 0.0956], ["O", "2i", 0.3658, 0.2694, 0.4873], ["O", "2i", 0.4415, 0.4381, 0.7968], ["O", "2i", 0.4893, 0.9124, 0.247]], "relaxed_in": "r²SCAN", "starting_structure": "a calculated one from the Materials Project"}, "ground_state": {"method": "r²SCAN", "program": "our DFT code", "energy_above_hull_meV_per_atom": 0, "magnetic_order": "none"}, "notes_on_the_results": {"notes": ["VASP then ran HSE06 on three of the defect's structures and on the perfect cell, with the atoms held. Those are the states that were stable in r²SCAN or might become so, and the hybrid hasn't tested any other charge. The valence-band top is the perfect cell's highest level, moved by r²SCAN's step from its k-point to the true top, and the gap of 7.2 eV is HSE06's by our DFT code.", "As the Fermi level rises through the gap, the defect's charge goes from +1 to −1. (+1/−1) lies 4.35 eV above the valence-band top and 2.85 eV below the conduction-band bottom. It takes more than one electron at once (negative U), and there the charge 0 lies 1.05 eV higher.", "Counting from the valence-band top, the study from r²SCAN's energies, in the same gap, has (+1/0) at 4.20 eV; (0/−1) at 4.25 eV. That study's energy at a charge of 0 isn't plain r²SCAN's, whose self-interaction tends to spread a carrier. The trapped electron's energy is taken from its orbital, as calculated in the same structure without that carrier. Not all of that study's levels are settled.", "At a charge of +1, it has 1 O at 1.10 Å. At a charge of −1, it has 1 P at 1.41 Å, and one P atom has moved 0.8 Å towards it.", "With self-interaction taken out, the study in r²SCAN traps an electron 3.00 eV from the conduction-band bottom, at a charge of 0. Methods can differ by half an eV or more on such a carrier, even on one structure.", "HSE06 often makes so wide a gap too narrow, by a few tenths of an eV or, in the widest, by over 2 eV, so levels may lie further from one edge or both than is given, and one just inside the true gap may be missed."], "on_the_method": {"known_error": "This sort of defect wasn't checked systematically, but donors' levels deeper than 0.1 eV were 0.3 eV from measured ones on average, and anion vacancies' 0.5 eV."}}, "run_times": {"this_property": ["Our DFT code, r²SCAN single point (30 atoms, 24 k-points): 26 s on 4 vCPUs (Intel Xeon Platinum 8259CL).", "Our DFT code, HSE06 single point with band energies (30 atoms, 18 k-points, bands at 1 k-point): 1.8 min on 16 vCPUs (AMD EPYC).", "Our DFT code, r²SCAN single point with band energies (30 atoms, 48 k-points, bands at 4 k-points): 10 s on 16 vCPUs (AMD EPYC).", "Our DFT code, r²SCAN DFPT Γ-point phonons, permittivity and Born charges with their ground state (30 atoms, 24 k-points, further k-points of its own for the field's response): 53 s on 16 vCPUs (AMD EPYC).", "pydefect, finite-size charge corrections, 20 runs: 2 to 4 s each on 4 vCPUs (AMD EPYC), summing to 57 s.", "Its runs, timed or not, include those on the perfect crystal, and the semilocal search for the defect's structures."]}}